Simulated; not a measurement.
{"formula": "CsCu2Sc3Te6", "space_group": "C2/m", "property": "orbital make-up of the electronic states", "method": {"name": "r²SCAN+rVV10, with Löwdin's projections of the states", "program": "our DFT code", "known_error": "In our tests on 61 crystals, our DFT code and VASP agreed within 0.05 eV on a centre and 1 point on a share nine times in ten, but another choice of orbitals often changes a share by 10 to 60% of itself, and typically moves a centre by 0.1 eV, or by 0.3 for an early metal's d and 0.7 for a metal's p."}, "notes": ["Our DFT code projects the states on free atoms' orbitals, made orthogonal by Löwdin's method, and our own script averages over energy, so counts and shares are approximate.", "A shell's centre is the mean energy of the middle 80% of its filled states, over all its element's atoms, and its marks are the means around their 10% and 90% points. Its count includes its share of the bonds, so a formally empty shell has one too.", "Energies are from the valence-band top, and states are counted down to −12 eV, or −17 for Cs 5p, Sc 3d, Te 5s and Te 5p. A shell may have gaps between its marks, so its centre is a mean and needn't be a level. Weight in a distant band can pull a mark far out, and the centre too.", "The shares of the highest filled and the lowest empty state are means over any states that are degenerate with them. Those within 0.3 eV can differ, since a flatter band nearby can outweigh that state.", "The rest of the states lies in shells that aren't named, such as most elements' outer s, or in no orbital, as between the atoms. Most metals' empty p shells aren't projected on, so their neighbours' counts and shares take in part of that weight.", "The empty d shell of Cs isn't projected on, so the other atoms' shares take in part of that weight.", "The d shell of Sc is wide enough to take in part of the neighbours' states, so its weight in the filled states can be too high.", "These states are calculated without spin–orbit coupling, which would split Cs 5p and Te 5p, and could mix or swap the make-up of the band edges.", "The remaining notes are on the crystal's structure and ground state.", "r²SCAN+rVV10 puts Cu's and Ag's filled d levels too high, so such a compound's gap is typically 0.6 to 1.1 eV too narrow, and can close.", "With spin–orbit coupling a gap in r²SCAN+rVV10 is usually too narrow, so it needn't be nearer the real one than the gap without."], "values": {"filled_shells": {"Cs 5p": {"electrons_per_atom": 6.0, "centre_eV": -9.51, "lower_mark_eV": -9.9, "upper_mark_eV": -9.4}, "Cu 3d": {"electrons_per_atom": 9.8, "centre_eV": -2.78, "lower_mark_eV": -4.0, "upper_mark_eV": -1.5}, "Sc 3d": {"electrons_per_atom": 1.7, "centre_eV": -2.8, "lower_mark_eV": null, "upper_mark_eV": -1.3}, "Te 5s": {"electrons_per_atom": 1.8, "centre_eV": -11.46, "lower_mark_eV": -12.1, "upper_mark_eV": -9.4}, "Te 5p": {"electrons_per_atom": 4.7, "centre_eV": -2.99, "lower_mark_eV": -4.8, "upper_mark_eV": -1.3}}, "shares_within_0.3_eV_of_the_valence_band_top_percent": {"Te 5p": 75, "Cu 3d": 16, "Sc 3d": 7, "the rest": 2}, "shares_within_0.3_eV_of_the_conduction_band_bottom_percent": {"Sc 3d": 80, "Te 5p": 8, "Cu 3d": 2, "Te 5s": 1, "the rest": 9}, "shares_of_the_highest_filled_state_percent": {"Te 5p": 82, "Cu 3d": 16, "the rest": 1}, "shares_of_the_lowest_empty_state_percent": {"Sc 3d": 79, "Te 5p": 7, "Cu 3d": 3, "Te 5s": 1, "the rest": 11}}, "structure": {"cell": {"a": 17.808, "b": 4.14, "c": 10.281, "beta": 113.4}, "sites": [["Cs", "2a", 0, 0, 0], ["Cu", "4i", 0.2744, 0, 0.0835], ["Sc", "2c", 0, 0, 0.5], ["Sc", "4i", 0.2883, 0, 0.3651], ["Te", "4i", 0.1401, 0, 0.4225], ["Te", "4i", 0.2981, 0, 0.8517], ["Te", "4i", 0.4267, 0, 0.2848]], "relaxed_in": "r²SCAN+rVV10", "starting_structure": "a calculated one from the Materials Project"}, "ground_state": {"method": "r²SCAN+rVV10", "program": "our DFT code", "energy_above_hull_meV_per_atom": 0, "magnetic_order": "none"}, "notes_on_the_results": {"notes": ["Part of Sc 3d lies far down, among the s bands, which pull its lower mark down to −7.4 eV, so that isn't given as a value.", "The highest energy at which Cs 5p holds most of the states is −9.23 eV, and the next band begins 3.55 eV above that."]}, "run_times": {"this_property": ["Our DFT code, r²SCAN+rVV10 single point with density of states (12 atoms, 147 k-points, 1,176-point k-mesh for the density of states): 71 s on 16 vCPUs (AMD EPYC)."]}}